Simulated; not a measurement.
{"formula": "CsVCl3", "space_group": "P6_3/mmc", "property": "orbital make-up of the electronic states", "method": {"name": "r²SCAN+U+rVV10 (U = 1 eV on V), with Löwdin's projections of the states", "program": "our DFT code", "known_error": "In our tests on eleven compounds of Cr to Ni, VASP's U, which acts on other orbitals than our DFT code's, gave the d states 1 to 9 points more of the valence edge, in one made the lowest empty state another band's, and moved the d states' centre up by up to 0.4 eV and the anion's p down by up to 0.6 in the five where those were compared, while another choice of orbitals often changes a share by 10 to 60% of itself."}, "notes": ["Our DFT code projects the states on free atoms' orbitals, made orthogonal by Löwdin's method, and our own script averages over energy, so counts and shares are approximate.", "A shell's centre is the mean energy of the middle 80% of its filled states, over all its element's atoms, and its marks are the means around their 10% and 90% points. Its count includes its share of the bonds, so a formally empty shell has one too.", "Energies are from the valence-band top, and states are counted down to −17 eV. A shell may have gaps between its marks, so its centre is a mean and needn't be a level. Weight in a distant band can pull a mark far out, and the centre too.", "The U lowers the filled states of the shell that it acts on and raises the empty ones, so these figures depend on its size.", "The shares of the highest filled and the lowest empty state are means over any states that are degenerate with them. Those within 0.3 eV can differ, since a flatter band nearby can outweigh that state.", "The rest of the states lies in shells that aren't named, such as most elements' outer s, or in no orbital, as between the atoms. Most metals' empty p shells aren't projected on, so their neighbours' counts and shares take in part of that weight.", "The empty d shell of Cs isn't projected on, so the other atoms' shares take in part of that weight.", "These states are calculated without spin–orbit coupling, which would split Cs 5p.", "The remaining notes are on the crystal's structure and ground state.", "In our tests on five chlorides and bromides, the gap in r²SCAN with a U was up to 1.5 eV too narrow.", "r²SCAN+U+rVV10 can choose the wrong magnetic order, or give one to a crystal that really has none."], "values": {"filled_shells": {"Cs 5p": {"electrons_per_atom": 6.0, "centre_eV": -7.95, "lower_mark_eV": -8.1, "upper_mark_eV": -7.5}, "V 3d": {"electrons_per_atom": 3.7, "centre_eV": -0.99, "lower_mark_eV": -4.3, "upper_mark_eV": 0.0}, "Cl 3p": {"electrons_per_atom": 5.6, "centre_eV": -3.55, "lower_mark_eV": -4.8, "upper_mark_eV": -2.5}}, "shares_within_0.3_eV_of_the_valence_band_top_percent": {"V 3d": 86, "Cl 3p": 13, "the rest": 1}, "shares_within_0.3_eV_of_the_conduction_band_bottom_percent": {"V 3d": 80, "Cl 3p": 12, "the rest": 8}, "shares_of_the_highest_filled_state_percent": {"V 3d": 86, "Cl 3p": 14, "the rest": 1}, "shares_of_the_lowest_empty_state_percent": {"V 3d": 78, "Cl 3p": 10, "the rest": 12}}, "structure": {"cell": {"a": 7.182, "c": 6.005}, "sites": [["Cs", "2c", "1/3", "2/3", 0.25], ["V", "2a", 0, 0, 0], ["Cl", "6h", 0.8404, 0.6808, 0.25]], "relaxed_in": "r²SCAN+U+rVV10 (U = 1 eV on V)", "starting_structure": "a measured one from the Crystallography Open Database"}, "ground_state": {"method": "r²SCAN+U+rVV10", "program": "our DFT code", "energy_above_hull_meV_per_atom": 0, "magnetic_order": "antiferromagnetic"}, "notes_on_the_results": {"notes": ["The highest energy at which Cs 5p holds most of the states is −7.81 eV, and the next band begins 2.20 eV above that.", "The remaining notes are on the crystal's structure and ground state.", "An estimate puts this formula's other structure higher. It rests on a stored DFT result in our DFT code's r²SCAN+U, shifted by a fit to the scale of our DFT code's r²SCAN+U+rVV10. Only the shift depends on a structure that a learned potential relaxed."]}, "run_times": {"this_property": ["Our DFT code, r²SCAN+U+rVV10 single point with density of states (20 atoms, 48 k-points, 360-point k-mesh for the density of states, spin-polarised): 51 s on 16 vCPUs (AMD EPYC)."]}}